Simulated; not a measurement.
{"formula": "TlAlMo2O8", "space_group": "P-3m1", "property": "lattice thermal conductivity", "of": {"temperature_K": 300}, "method": {"name": "harmonic phonons by finite displacements in r²SCAN", "program": "Our DFT code for the forces and phonopy 4.13 for the interpolation, with our own scripts for the force constants and sums", "known_error": "In our tests of r²SCAN, 11 of 136 crystals with a measured structure had an imaginary mode, and in 7 crystals whose lowest mode was at 20i to 73i cm⁻¹, VASP's lay within 9 cm⁻¹ of it."}, "notes": ["The vibrations are calculated without spin–orbit coupling, which can shift them with such heavy atoms.", "The remaining notes are on the crystal's structure and ground state.", "In a wide-gap oxide of Ti, V, Nb, Ta, Mo or W, the gap in r²SCAN is typically 0 to 15% below the measured edge of absorption, by our tests."], "caution": "Some of these results are doubtful; see the notes after them.", "structure": {"cell": {"a": 5.566, "c": 7.362}, "sites": [["Tl", "1a", 0, 0, 0], ["Al", "1b", 0, 0, 0.5], ["Mo", "2d", "1/3", "2/3", 0.2738], ["O", "2d", "1/3", "2/3", 0.0397], ["O", "6i", 0.1582, 0.8418, 0.3491]], "relaxed_in": "r²SCAN", "starting_structure": "a calculated one from the Materials Project"}, "values": {"conductivity_W_per_m_K": null}, "ground_state": {"method": "r²SCAN", "program": "our DFT code", "energy_above_hull_meV_per_atom": 0, "magnetic_order": "none"}, "notes_on_the_results": {"notes": ["No conductivity was calculated, since the Boltzmann equation needs every phonon to be real.", "There are imaginary modes at 3 of the 4 wavevectors that were calculated. The lowest calculated mode is 22i cm⁻¹ at A. It has 100% of its kinetic energy on O, and moves the atoms mostly perpendicular to c. O moves furthest. So the crystal would probably distort at 0 K, unless zero-point motion prevents it. Heat can make such a structure stable, which harmonic phonons can't show."]}, "run_times": {"this_property": ["Our DFT code, r²SCAN single point, 13 runs (12 atoms, 4×4×4 k-mesh): 11 to 29 s each on 4 vCPUs (AMD EPYC), summing to 5.3 min.", "Our DFT code, r²SCAN single point, 29 runs (24 atoms, 32 k-points): 11 to 23 s each on 16 vCPUs, summing to 6.9 min.", "Our DFT code, r²SCAN DFPT permittivity and Born charges with their ground state (12 atoms, 48 k-points, further k-points of its own for the field's response): 7 s on 16 vCPUs (AMD EPYC).", "phonopy, phonon spectrum and thermal properties from given force constants (12 atoms): 4 s on 4 vCPUs (AMD EPYC).", "phonopy, phonon density of states from given force constants (12 atoms): 2 s on 4 vCPUs (AMD EPYC).", "Together these used 2.2 vCPU-hours."]}}